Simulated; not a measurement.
{"formula": "SrCm2O4", "space_group": "Cmcm", "property": "electric field gradients and quadrupole couplings", "method": {"name": "r²SCAN", "program": "dft", "known_error": "In our tests on 74 crystals, none a known magnet or with a U, 83 quadrupole couplings lay typically 10% from the measured ones, but small ones can be far off, and in four salts with nearly degenerate d orbitals Fe's Mössbauer splittings were mostly 1.6 to 3 times too large."}, "notes": ["The gradients are for atoms at rest. Vzz is the tensor's principal value of largest size. A coupling is the size of eQVzz/h, for the isotope's tabulated quadrupole moment Q (Stone, IAEA, INDC(NDS)-0833, 2021). A site's number counts its element's sites in the structure's order.", "Spin–orbit coupling is left out, which can move the gradients at and beside Cm. In our tests it moved some heavy elements' by next to nothing, and Bi's in Bi₂Se₃ by over half.", "The gradients are those of the magnetic state, whose order, uneven filling of the orbitals or slight distortion can give a site a gradient or an asymmetry that the structure's symmetry forbids. Where it makes a site's atoms differ, the largest is given. An NQR line leaves out the hyperfine field of that order, which would split it.", "The remaining notes are on the crystal's structure and ground state.", "Nearly all the compounds of Cm from which the hull is built are copies of like elements' compounds, so a missing competing phase is likelier than usual.", "The gap in r²SCAN is typically 20 to 30% too narrow, by our tests.", "With spin–orbit coupling a gap in r²SCAN is usually too narrow, so it needn't be nearer the real one than the gap without.", "r²SCAN can choose the wrong magnetic order, or give one to a crystal that really has none."], "caution": "Some of these results are doubtful; see the notes after them.", "structure": {"cell": {"a": 3.455, "b": 11.516, "c": 11.367}, "sites": [["Sr", "4c", 0, 0.1141, 0.25], ["Cm", "8f", 0, 0.3681, 0.0745], ["O", "4a", 0, 0, 0], ["O", "4c", 0, 0.463, 0.25], ["O", "8f", 0, 0.266, 0.6117]], "relaxed_in": "r²SCAN", "starting_structure": "a guess, made by putting other elements into another crystal's structure, with its cell estimated from like compounds, by learned potentials and a fit to DFT's volumes"}, "values": {"sites": {"Sr": {"Vzz_1e21_V_per_m2": 6.74, "asymmetry": 0.54, "isotope": "87Sr", "quadrupole_coupling_size_MHz": 49.7, "highest_NQR_line_MHz": 8.08}, "Cm": {"Vzz_1e21_V_per_m2": null}, "O1": {"Vzz_1e21_V_per_m2": -0.89, "asymmetry": 0.55, "Vzz_axis": "at 46° to its shortest bond (to Cm)", "isotope": "17O", "quadrupole_coupling_size_MHz": 0.552, "highest_NQR_line_MHz": 0.157}, "O2": {"Vzz_1e21_V_per_m2": 0.74, "asymmetry": 0.91, "Vzz_axis": "along b", "isotope": "17O", "quadrupole_coupling_size_MHz": 0.461, "highest_NQR_line_MHz": 0.124}, "O3": {"Vzz_1e21_V_per_m2": -1.21, "asymmetry": 0.38, "Vzz_axis": "towards a neighbouring Cm", "isotope": "17O", "quadrupole_coupling_size_MHz": 0.746, "highest_NQR_line_MHz": 0.218}}}, "ground_state": {"method": "r²SCAN", "program": "dft", "energy_above_hull_meV_per_atom": 41, "magnetic_order": "antiferromagnetic"}, "notes_on_the_results": {"notes": ["In 10²¹ V/m², Vzz comes out as −29.8 (asymmetry 0.78) at Cm. That isn't given as a value, since the f shell may be partly filled, and this calculation can't be relied on for which of its orbitals are filled.", "By Löwdin's projections, O1's p orbital along the axis of Vzz holds 1.65 electrons, and the two across it 1.64 each on average; O2's p orbital along the axis of Vzz holds 1.64 electrons, and the two across it 1.65 each on average; O3's p orbital along the axis of Vzz holds 1.66 electrons, and the two across it 1.64 each on average. These counts move charge from anions to cations, so they compare only between sites with like neighbours, and to about 0.03 electron. In our tests an imbalance of under 0.2 electron followed the gradient poorly.", "Where the asymmetry is near 1, Vzz's sign and axis say little.", "The remaining notes are on the crystal's structure and ground state.", "Another structure of this formula, one built by analogy with a form of SrNd₂O₄, in space group Pnma, lies 31 meV per atom below the crystal.", "In rougher runs, whose k-points may differ, another magnetic order lies only 2.9 meV per Cm above the one that is given, and has a gap in r²SCAN that is about 0.3 eV narrower."]}, "run_times": {"this_property": ["r²SCAN single point with electric field gradients (14 atoms, 192 k-points, spin-polarised): 45 s on 16 vCPUs (Intel Xeon).", "r²SCAN single point (14 atoms, 192 k-points, spin-polarised): 60 s on 16 vCPUs (Intel Xeon).", "Together these used 28 vCPU-minutes."]}}